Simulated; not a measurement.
{"formula": "Ra2NbF8", "space_group": "Cm", "property": "band gap", "method": {"name": "HSE06, without phonons or spin–orbit coupling", "program": "dft", "known_error": "In our one test on a magnet of a 4d or 5d metal HSE06's gap was about 2 eV wider than the measured one, and in 44 magnetic insulators of 3d metals it missed by 0.7 eV on average."}, "notes": ["Whether the gap is direct is judged in the zone of the magnetic cell, which is twice as large as the crystal's primitive cell and folds its bands.", "Spin–orbit coupling, which is left out, may change this gap.", "An atomic sphere holds only a third to three quarters of a 4d or 5d ion's spin.", "The remaining notes are on the crystal's structure and ground state.", "Nearly all the compounds of Ra from which the hull is built are copies of like elements' compounds, so a missing competing phase is likelier than usual.", "r²SCAN can choose the wrong magnetic order, or give one to a crystal that really has none."], "values": {"band_gap_eV": 2.33, "gap_type": "indirect, but nearly direct", "least_direct_gap_eV": 2.35, "band_gap_with_spin_orbit_eV": null, "sizes_of_the_largest_moments_within_atomic_spheres_μB": {"Nb": 0.5}}, "structure": {"cell": {"a": 6.443, "b": 16.101, "c": 4.264, "beta": 124.68}, "sites": [["Ra", "4b", 0, 0.163, 0], ["Nb", "2a", 0.4902, 0, 0.0455], ["F", "2a", 0.1806, 0, 1.0545], ["F", "2a", 0.6034, 0, 0.6639], ["F", "4b", -0.0005, 0.2677, 0.4942], ["F", "4b", 0.2685, 0.4178, 0.3134], ["F", "4b", 0.2954, 0.1002, 0.7405]], "relaxed_in": "r²SCAN", "starting_structure": "a guess, made by putting other elements into another crystal's structure, with its cell estimated from like compounds, by learned potentials and a fit to DFT's volumes"}, "ground_state": {"method": "r²SCAN", "program": "dft", "energy_above_hull_meV_per_atom": 15, "band_gap_eV": 0.79, "band_gap_with_spin_orbit_eV": 0.77, "magnetic_order": "antiferromagnetic"}, "notes_on_the_results": {"notes": ["HSE06 with spin–orbit coupling isn't set up here for magnets. The change that the coupling makes in r²SCAN would leave a gap of 2.31 eV, but what it does to this partly filled shell there needn't hold in HSE06."]}, "run_times": {"this_property": ["HSE06 single point with band energies (22 atoms, 16 k-points, bands at 6 k-points, spin-polarised): 56 s on 32 vCPUs (Intel Xeon)."]}}